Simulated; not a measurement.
{"formula": "Ca6PtP2", "space_group": "P-62m", "property": "orbital make-up of the electronic states", "method": {"name": "r²SCAN+rVV10, with Löwdin's projections of the states", "program": "our DFT code", "known_error": "In our tests on 61 crystals, our DFT code and VASP agreed within 0.05 eV on a centre and 1 point on a share nine times in ten, but another choice of orbitals often changes a share by 10 to 60% of itself, and typically moves a centre by 0.1 eV, or by 0.3 for an early metal's d and 0.7 for a metal's p."}, "notes": ["Our DFT code projects the states on free atoms' orbitals, made orthogonal by Löwdin's method, and our own script averages over energy, so counts and shares are approximate.", "A shell's centre is the mean energy of the middle 80% of its filled states, over all its element's atoms, and its marks are the means around their 10% and 90% points. Its count includes its share of the bonds, so a formally empty shell has one too.", "Energies are from the Fermi level, and states are counted down to −12 eV, or −17 for P 3p. A shell may have gaps between its marks, so its centre is a mean and needn't be a level. Weight in a distant band can pull a mark far out, and the centre too.", "Densities of states are of both spins, and are converged to about 5%, except beside narrow peaks and in dips. Those at the Fermi level are averaged over about 0.1 eV, so beside a steep edge they take in its tail.", "The empty d shell of Ca is projected on for the shares, and not for the counts.", "The d shell of Ca is wide enough to take in part of the neighbours' states, so its weight at the Fermi level can be too high.", "These states are calculated without spin–orbit coupling, which would split Pt 5d."], "caution": "Some of these results are doubtful; see the notes after them.", "values": {"filled_shells": {"Pt 5d": {"electrons_per_atom": 9.4, "centre_eV": -3.01, "lower_mark_eV": -3.4, "upper_mark_eV": -2.8}, "P 3p": {"electrons_per_atom": 5.0, "centre_eV": -2.73, "lower_mark_eV": -3.6, "upper_mark_eV": -1.8}}, "states_at_the_fermi_level_per_eV_per_atom": 0.45, "mean_states_per_eV_per_atom_in_ranges_from_the_fermi_level": {"−1.5 to 0 eV": 0.3, "−0.3 to 0 eV": 0.52, "0 to 0.3 eV": 0.34, "0 to 1.5 eV": 0.63}, "shares_at_the_fermi_level_percent": {"Ca 3d": 49, "P 3p": 7, "Pt 5d": 1, "the rest": 43}, "states_at_the_fermi_level_per_eV_per_atom_of_its_element": {"Ca 3d": 0.33, "Pt 5d": 0.051, "P 3p": 0.13}}, "structure": {"cell": {"a": 7.703, "c": 4.424}, "sites": [["Ca", "3f", 0.4137, 0, 0], ["Ca", "3g", 0.7425, 0, 0.5], ["Pt", "1a", 0, 0, 0], ["P", "2d", "1/3", "2/3", 0.5]], "relaxed_in": "r²SCAN+rVV10", "starting_structure": "a calculated one from the Alexandria database"}, "ground_state": {"method": "r²SCAN+rVV10", "program": "our DFT code", "energy_above_hull_meV_per_atom": 70, "magnetic_order": "ferromagnetic", "kind_of_order_is_decided_in_this_method": false}, "notes_on_the_results": {"notes": ["Within 1.5 eV of the Fermi level the density of states, per eV and atom and averaged over about 0.1 eV, is highest (1.55) at +1.40 eV. Unaveraged, it is under 0.002, as in a gap or a very light band, from about −1.68 to −1.13 eV.", "The rest of the states lies in shells that aren't named, such as most elements' outer s, or in no orbital, as between the atoms. At the Fermi level it is so large that the named shells are a poor description. Most metals' empty p shells aren't projected on, so their neighbours' counts and shares take in part of that weight.", "The remaining notes are on the crystal's structure and ground state.", "The magnetic order is undecided, since a rougher run with opposed spins, which are slight within the atomic spheres, ended near or below parallel spins and wasn't followed up. DFT often gives a metal weak moments that the real one lacks, so this one's may not be real."]}, "run_times": {"this_property": ["Our DFT code, r²SCAN+rVV10 single point with density of states, 2 runs (9 atoms, 288 k-points, 1,500-point k-mesh for the density of states, spin-polarised): 55 to 70 s each on 16 vCPUs (AMD EPYC).", "Of these, the runs added for the analysis of the shells (methods run: r²SCAN+rVV10) used 19 vCPU-minutes.", "Of these, the runs added for the analysis of the Fermi level (methods run: r²SCAN+rVV10) used 15 vCPU-minutes.", "A calculation may also rest on runs that weren't added for it."]}}